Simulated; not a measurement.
{"formula": "YMn3Al4O12", "space_group": "Im-3", "property": "surface energy and band edges", "of": {"face": "(1 0 0)", "terminations": ["half a plane of O, with 2 O at 0.12 Å and 4 Al at 0.49 Å beneath it as cut", "half a plane of O, with YMn3O4 at 1.30 Å beneath it as cut"]}, "method": {"name": "r²SCAN+U (U = 1.7 eV on Mn) on a slab", "program": "dft"}, "notes": ["The cut leaves half of one plane on each side, and a face that ends in a whole plane can have very different values.", "The cut breaks 11.7 Al–O (1.90 Å), 5.8 Mn–O (1.92 Å) and 5.8 Y–O (2.53 Å) bonds per nm², besides 9.7 Mn–O (2.69 Å) contacts, for the two new faces together.", "The slab's two sides differ, so its energy and stress are their means, and any pair of numbers is in the order of the terminations.", "With a U, the d or f electrons at a face may have several states, and no other was sought.", "The slab is bare and stoichiometric. A learned potential (PET-OMat) chose its cut.", "The remaining notes are on the crystal's structure and ground state.", "In our tests on oxides, the gap in r²SCAN with a U missed measured ones by 0.5 eV on average, and was about as often too wide as too narrow.", "r²SCAN+U can choose the wrong magnetic order, or give one to a crystal that really has none."], "caution": "Some of these results are doubtful; see the notes after them.", "values": {"mean_surface_energy_J_per_m2": null, "ionisation_energy_eV": null, "electron_affinity_eV": null}, "structure": {"cell": {"a": 7.174}, "sites": [["Y", "2a", 0, 0, 0], ["Mn", "6b", 0, 0.5, 0.5], ["Al", "8c", 0.25, 0.25, 0.25], ["O", "24g", 0, 0.181, 0.3021]], "relaxed_in": "r²SCAN+U (U = 1.7 eV on Mn)", "starting_structure": "a calculated one from the Open Quantum Materials Database", "slab": {"atoms": 120, "thickness_A": 21.5, "surface_cell": {"a": 7.17, "b": 7.17, "gamma": 90.0}}}, "ground_state": {"method": "r²SCAN+U", "program": "dft", "energy_above_hull_meV_per_atom": 3, "magnetic_order": "antiferromagnetic"}, "notes_on_the_results": {"notes": ["As cut, the slab has an electric field inside, from a polar cut or from charge that passes between its sides, and it wasn't relaxed. Another termination of this face needn't have one. Such a field tilts a slab's levels, and makes its energy depend on its thickness. So its figures are unreliable, and none is given as a value."], "on_the_method": {"known_error": "None applies, since it gives no value."}}, "run_times": {"this_property": ["The learned potential PET-OMat, first guess at the structure, which DFT may not use (40 atoms): 7 s on 4 vCPUs (AMD EPYC).", "The learned potential PET-OMat, screening and relaxations of candidate slabs, 5 runs: from 11 s (at most 96 atoms) to 7.2 min (at most 200 atoms, 5 faces) on 16 vCPUs (AMD EPYC), summing to 16 min.", "r²SCAN+U single point, 14 runs (spin-polarised): from 79 s (80 atoms, 9 k-points, cell with vacuum) to 17 min (120 atoms, 64 k-points, cell with vacuum) on 16 vCPUs (AMD EPYC), summing to 71 min.", "r²SCAN+U single point, 3 runs (40 atoms, spin-polarised): from 30 s to 40 s (both of those: 36 k-points) on 4 vCPUs (AMD EPYC), summing to 1.8 min.", "r²SCAN+U single point (120 atoms, 64 k-points, spin-polarised, cell with vacuum): 14 min on 32 vCPUs (AMD EPYC).", "r²SCAN+U relaxation in a fixed cell, 10 runs (spin-polarised): from 53 s (40 atoms, 36 k-points, 5 steps) to 18 min (120 atoms, 36 k-points, cell with vacuum, 7 steps) on 16 vCPUs (AMD EPYC), summing to 59 min.", "r²SCAN+U relaxation in a fixed cell (40 atoms, 640 k-points, spin-polarised, 5 steps): 8.9 min on 32 vCPUs (AMD EPYC).", "r²SCAN+U single point with band energies, 3 runs (spin-polarised, cell with vacuum): from 9.0 min (160 atoms, 6 k-points, bands at 17 k-points) to 20 min (120 atoms, 64 k-points, bands at 20 k-points) on 16 vCPUs (AMD EPYC), summing to 46 min.", "r²SCAN+U single point with band energies (40 atoms, 3×3×3 k-mesh, bands at 1 k-point, spin-polarised): 22 s on 4 vCPUs (AMD EPYC).", "HSE06 single point with band energies (40 atoms, 3×3×3 k-mesh, bands at 3 k-points, spin-polarised): 53 s on 16 vCPUs (AMD EPYC).", "HSE06 single point, unfinished (120 atoms, 4 k-points, spin-polarised, cell with vacuum): 20 h on 32 vCPUs (AMD EPYC).", "HSE06 single point, unfinished (80 atoms, 9 k-points, spin-polarised, cell with vacuum): 20 h on 16 vCPUs (AMD EPYC).", "HSE06 single point (160 atoms, 2 k-points, spin-polarised, cell with vacuum): 4.7 h on 32 vCPUs (Intel Xeon).", "Together these used 1175 vCPU-hours.", "These runs were for 4 cuts of its faces together."]}}